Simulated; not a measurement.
{"title": "A matched pair for the selective deposition of Mo: Mo(CO)₆, with no inhibitor, on Mo(110) and on SiO₂", "precursor": "Mo(CO)₆ [hexacarbonylmolybdenum]", "co-reactant": "H₂ [hydrogen]", "series": ["Selective deposition: Mo(CO)₆ [hexacarbonylmolybdenum], with no inhibitor, on two surfaces. The first is each member in turn, and the second is amorphous SiO₂ with 4.1 OH per nm²", "Selective deposition: each precursor, with no inhibitor, on two surfaces. The first is bare Mo(110), and the second is amorphous SiO₂ with 4.1 OH per nm²", "Selective deposition: Mo(CO)₆ [hexacarbonylmolybdenum], with no inhibitor, on two surfaces. The first is bare Mo(110), and the second is each member in turn"], "method": "Plane-wave PAW DFT, on periodic slabs. Learned potentials quenched any glass and proposed the poses and paths, and r²SCAN+rVV10 refined the lowest, so it gives the structures, bond lengths and charges. The other functionals' energies are single points on those structures, with hybrids only where the slab has a gap. A lower pose or path may exist, and only a few sorts of first reaction were searched.", "known_errors": "Such calculations failed our test of whether they predict a measured selectivity. A kinetic rule, which we fixed beforehand, turned their energies into a call of growth on one surface, on the other, or with no selectivity. It was right for 22 of 50 published cases (44%), where always saying “no selectivity” is right for 25. Of the 25 selective cases it got 6 and had 3 backwards, and it called 9 of the other 25 selective. Where all the functionals agreed it was right for 19 of 38. On 24 further cases it got 11, as does that same guess. This tests the slabs, the energies and that rule together, and says nothing of any one energy's accuracy. The simpler comparisons of rates that are given here weren't tested themselves, and neither they nor the methods' agreement should be read as a forecast of whether or where a film grows. Each surface is one small, ideal patch, which is taken to stay as it is. A rate is that of the most reactive site that was found, however scarce, so a face with few such sites can seem as reactive as one with many. Steps, grain boundaries, dirt, later reactions, the precursor's decomposition in the gas and the growth of nuclei are left out, so a ratio of first steps' rates isn't a film's selectivity. This method's transition states missed our check against measurements: r²SCAN+rVV10 put 18 of 19, mostly of small molecules on silicon and metals, lower against the gas than experiments do, and was off by 0.38 eV on average (76% of their mean size, or 3.7 decades in a rate at 250 °C), and rev-vdW-DF2 by 0.30 eV (59%). A second check judged r²SCAN+rVV10's mean errors by pass marks that we fixed beforehand. Its measurements are mostly of small molecules, and its desorptions mostly of weakly bound ones, near 200 K. The 55 free-energy barriers to desorption from metals were 22% off, mostly too high, which passes, but is no better than guessing one value for all (rev-vdW-DF2 was 30% off, mostly too low, and misses). Without Au and Ag r²SCAN+rVV10's error is 32%, which would miss. The 31 on bare oxides and graphite were 18% off, which passes (rev-vdW-DF2 was 29% off, and misses). The 20 prefactors of desorption were 1.5 decades off, mostly too high, which only just passes, but is no better than guessing one value for all. The 16 free-energy barriers to a first reaction on metals were 26% off, mostly too low, which misses (rev-vdW-DF2 was 26% off, mostly too low, and misses). The 14 free-energy barriers to a layer's decomposition on metals were 51% off, mostly too high, which misses, and is no better than guessing one value for all (rev-vdW-DF2 was 50% off, and misses). The worst was four times too high, in a perfect layer that left its fragments no free site, and 3 more layers gave no value. The 10 chances that a precursor reacts at a collision were 4.2 decades off, too high in 8, which misses, and is no better than guessing one value for all (rev-vdW-DF2 was 4.0 decades off, too high in 8, and misses). About half of those references are our estimates from the dose that saturates a face, whereas the calculation is for its best site. The 12 chances that H₂ or CH₄ reacts at a collision with a metal were 1.6 decades off, too high in 12, which passes (rev-vdW-DF2 was 1.0 decades off, too high in 10, and passes). The 43 full layers' densities were 27% off, which misses. On metals the outcome was right for 42 of 43 molecules that react on heating, and 18 of 27 that leave whole, which misses. Another 5 of its slowest cases hadn't ended. No rate was checked for a precursor of Mo, Ru or Hf, on a native oxide, or for any precursor on a layer. The SiO₂ slab isn't in its lowest form. The values here count from the slab as it was prepared, unless they say otherwise.", "definitions": "Energies are electronic ones, in eV, with no zero-point term. A binding energy, a top and a reaction energy count from the surface and the molecule apart, and are negative where they lie lower. A reaction's top is its highest saddle, or what stands in for one, and its products may lie higher still. Its barrier is that top above the whole molecule's bound state, as it's given. No barrier was searched between that state and the gas or a path's start, so the desorption barrier is taken as the binding's size. A reaction's values are those of the site where its path was followed, and its product may lie lower at another. A table of the fastest reaction's rates takes each method's own fastest at each temperature. A star marks what is bound to the surface, and ·H a molecule or ligand that has taken up a hydrogen.", "rates": {"about": "Rates are by transition-state theory, from each named method's energies on r²SCAN+rVV10's structures, with a value for each temperature. The spread is the range of the methods' logarithms. rev-vdW-DF2 and optB88-vdW are close kin, so their agreement shows little. Gases are ideal, with their translation, rigid rotation, symmetry number and spin. Calculated vibrations are r²SCAN+rVV10's harmonic ones, of the whole molecule and of the surface's light atoms that it engages. A small imaginary one counts as real, and any under 50 cm⁻¹ is raised to that. Every site is taken to cover 0.2 nm², to match the calculated one, to ignore its neighbours and to trap each molecule that strikes it while it's empty. Desorption follows from that by detailed balance. “At once” marks a constant over kT/h, about 10¹³ s⁻¹, where this theory fails and no spread is given. A reaction's rate is how fast an unreacted site is converted for good, if that were its only reaction. A product can fall back until its by-product leaves, or until a further step uses it up, which is assumed to take a second. Only the time that a site spends unreacted is counted, so a rate can exceed that step's. An H atom that splits off an arriving molecule on a metal is assumed not to return. The rate includes the wait for a molecule, so it can't exceed the collisions, and methods that all reach that limit may still differ on the barrier. Tunnelling, other conformers and a weakly bound molecule's free gliding are left out, so the spread isn't the whole error. These are single steps on an ideal face, and not rates of growth.", "celsius": [150, 250, 350], "pressures_Pa": {"precursor": 10, "co-reactant": 100}}, "surfaces": {"Mo(110)": {"is": "bare Mo(110)", "work_function_eV": {"r²SCAN+rVV10": 4.74}}, "SiO₂": {"is": "amorphous SiO₂ with 4.1 OH per nm²", "note": "This is one patch of 1.5 nm² of one glass, whose sites differ from each other and from other patches'. It has strained small rings, and hollows about 5 Å deep.", "slab's_band_edges_from_the_vacuum_eV": {"r²SCAN+rVV10": {"highest_filled": -8.15, "lowest_empty": -1.93}, "HSE06-D3(BJ)": {"highest_filled": -9.09, "lowest_empty": -1.75}}}}, "precursor_on_the_clean_surfaces": {"Mo(110)": {"cell": "1.12 nm², 64 atoms before the gas, 3×3 k-points and 540 eV", "doubts": ["Some of these results are doubtful; see the notes after them."], "whole_molecule": {"held_by": "9 bonds between its C and the face's Mo, 4 bonds between its Mo and the face's Mo and 5 bonds between its O and the face's Mo", "shortest_distances_Å": {"its C to the face's Mo": 2.02, "its Mo to the face's Mo": 2.69, "its O to the face's Mo": 2.12}, "its_most_stretched_bond": "Mo–C, by 22%", "bader_charge_of_the_bound_molecule_e": -3.18, "binding_energy_eV": {"r²SCAN+rVV10": -5.35, "rev-vdW-DF2": -4.77, "optB88-vdW": -4.51, "spread": "0.84 eV (16%)"}, "vibrations": "calculated", "desorption": {"log10_prefactor_per_second_at_250_C": 20.0, "log10_rate_constant_per_second": {"r²SCAN+rVV10": [-44.3, -32.0, -23.7], "rev-vdW-DF2": [-37.4, -26.4, -19.0], "optB88-vdW": [-34.3, -23.9, -16.9], "spread": [10.0, 8.1, 6.8]}}}, "fastest_reaction_by_r²SCAN+rVV10_at_250_C": {"equation": "Mo(CO)₆ → Mo(CO)₅* + CO*", "doubts": ["Some of these results are doubtful; see the notes after them."], "sort": "scission of its Mo–CO bond", "lengths_at_its_top_Å": {"Mo–C, parting": 2.7}, "bader_charge_of_the_gas's_atoms_at_its_end_e": -3.06, "barrier_eV": {"r²SCAN+rVV10": 0.04, "rev-vdW-DF2": 0.15, "optB88-vdW": 0.19, "spread": "0.15 eV"}, "top_eV": {"r²SCAN+rVV10": -5.31, "rev-vdW-DF2": -4.62, "optB88-vdW": -4.32, "spread": "0.99 eV (19%)"}, "reaction_energy_eV": {"r²SCAN+rVV10": -5.92, "rev-vdW-DF2": -5.3, "optB88-vdW": -5.03, "spread": "0.89 eV (15%)"}, "vibrations": "calculated", "log10_prefactor_per_second_at_250_C": 12.5, "notes_on_the_results": {"doubts": ["One of its bonds parts where no saddle was located, so its saddle is that of another stage.", "Its reaction energy is that of a lower form of the product, to which no way was calculated."]}}, "log10_rate_of_the_fastest_reaction_per_site_per_second": {"r²SCAN+rVV10": [4.2, 4.1, 4.1], "rev-vdW-DF2": [4.2, 4.1, 4.1], "optB88-vdW": [4.2, 4.1, 4.1], "spread": [0.0, 0.0, 0.0]}, "notes_on_the_results": {"doubts": ["The bound molecule has a bond far longer than in the gas (Mo–C, by 22%), so it's only loosely called whole."]}}, "SiO₂": {"cell": "1.45 nm², 101 atoms before the gas, 1×1 k-points and 540 eV", "whole_molecule": {"held_by": "2 hydrogen bonds between its O and the face's H", "shortest_distances_Å": {"its O to the face's H": 1.9}, "bader_charge_of_the_bound_molecule_e": 0.0, "binding_energy_eV": {"r²SCAN+rVV10": -0.76, "rev-vdW-DF2": -0.64, "optB88-vdW": -0.95, "HSE06-D3(BJ)": -0.89, "ωB97M-V": -0.78, "spread": "0.31 eV (41%)"}, "vibrations": "calculated", "desorption": {"log10_prefactor_per_second_at_250_C": 17.6, "log10_rate_constant_per_second": {"r²SCAN+rVV10": [9.9, 11.4, 12.3], "rev-vdW-DF2": [11.3, 12.5, "at once"], "optB88-vdW": [7.5, 9.5, 10.8], "HSE06-D3(BJ)": [8.3, 10.1, 11.3], "ωB97M-V": [9.6, 11.1, 12.2], "spread": [3.8, 3.0, null]}}}, "fastest_reaction_by_r²SCAN+rVV10_at_250_C": {"equation": "Mo(CO)₆ → Mo(CO)₅* + CO", "sort": "loss of its CO to the gas", "lengths_at_its_top_Å": {"Mo–C, parting": 3.02, "Mo–O, forming": 2.88}, "barrier_eV": {"r²SCAN+rVV10": 1.13, "rev-vdW-DF2": 1.16, "optB88-vdW": 1.09, "HSE06-D3(BJ)": 1.14, "ωB97M-V": 0.99, "spread": "0.17 eV (15%)"}, "top_eV": {"r²SCAN+rVV10": 0.37, "rev-vdW-DF2": 0.52, "optB88-vdW": 0.14, "HSE06-D3(BJ)": 0.25, "ωB97M-V": 0.22, "spread": "0.38 eV (103%)"}, "reaction_energy_with_the_by_product_in_the_gas_eV": {"r²SCAN+rVV10": 0.25, "rev-vdW-DF2": 0.41, "optB88-vdW": 0.06, "HSE06-D3(BJ)": 0.16, "ωB97M-V": 0.05, "spread": "0.36 eV (144%)"}, "desorption_barrier_of_the_by_product_eV": {"r²SCAN+rVV10": 0.11, "rev-vdW-DF2": 0.09, "optB88-vdW": 0.14, "HSE06-D3(BJ)": 0.12, "ωB97M-V": 0.11, "spread": "0.05 eV (45%)"}, "vibrations": "calculated", "log10_prefactor_per_second_at_250_C": 13.3}, "log10_rate_of_the_fastest_reaction_per_site_per_second": {"r²SCAN+rVV10": [-5.7, -4.7, -4.0], "rev-vdW-DF2": [-7.4, -6.1, -5.2], "optB88-vdW": [-2.9, -2.5, -2.1], "HSE06-D3(BJ)": [-4.2, -3.5, -3.0], "ωB97M-V": [-3.8, -3.2, -2.7], "spread": [4.5, 3.6, 3.1]}}}, "co_reactant_on_the_clean_surface": {"Mo(110)": {"cell": "1.12 nm², 64 atoms before the gas, 3×3 k-points and 510 eV", "whole_molecule": {"held_by": "2 bonds between its H and the face's Mo", "shortest_distances_Å": {"its H to the face's Mo": 1.88}, "its_most_stretched_bond": "H–H, by 17%", "bader_charge_of_the_bound_molecule_e": -0.17, "binding_energy_eV": {"r²SCAN+rVV10": -0.5, "rev-vdW-DF2": -0.4, "optB88-vdW": -0.35, "spread": "0.15 eV (30%)"}, "vibrations": "calculated", "desorption": {"log10_prefactor_per_second_at_250_C": 14.5, "log10_rate_constant_per_second": {"r²SCAN+rVV10": [9.2, 10.2, 10.9], "rev-vdW-DF2": [10.3, 11.1, 11.7], "optB88-vdW": [10.9, 11.6, 12.1], "spread": [1.7, 1.4, 1.2]}}}, "fastest_reaction_by_r²SCAN+rVV10_at_250_C": {"equation": "H₂ → H* + H*", "sort": "scission of its H–H bond", "lengths_at_its_top_Å": {"H–H, parting": 1.06}, "bader_charge_of_the_gas's_atoms_at_its_end_e": -0.98, "barrier_eV": {"r²SCAN+rVV10": 0.05, "rev-vdW-DF2": 0.07, "optB88-vdW": 0.08, "spread": "0.03 eV"}, "top_eV": {"r²SCAN+rVV10": -0.45, "rev-vdW-DF2": -0.34, "optB88-vdW": -0.27, "spread": "0.18 eV (40%)"}, "reaction_energy_eV": {"r²SCAN+rVV10": -1.62, "rev-vdW-DF2": -1.41, "optB88-vdW": -1.33, "spread": "0.29 eV (18%)"}, "vibrations": "calculated"}, "log10_rate_of_the_fastest_reaction_per_site_per_second": {"r²SCAN+rVV10": [6.3, 6.2, 6.2], "rev-vdW-DF2": [6.3, 6.2, 6.1], "optB88-vdW": [6.2, 6.2, 6.1], "spread": [0.1, 0.0, 0.1]}}}, "co_reactant_on_what_the_precursor_leaves_at_250_C": {"SiO₂": {"the_fragment": "It's the product of Mo(CO)₆ → Mo(CO)₅* + CO. The fragment is taken as given. By r²SCAN+rVV10 at 250 °C and 10 Pa it forms at 10^-4.7 s⁻¹ for each site. An atom that is called the face's may be the fragment's.", "cell": "1.45 nm², 112 atoms before the gas, 1×1 k-points and 540 eV", "doubts": ["Some of these results are doubtful; see the notes after them."], "whole_molecule": {"held_by": "no bond or hydrogen bond, going by distances", "shortest_distances_Å": {"its H to the face's Si": 3.43}, "bader_charge_of_the_bound_molecule_e": 0.0, "binding_energy_eV": {"r²SCAN+rVV10": -0.07, "rev-vdW-DF2": -0.12, "optB88-vdW": -0.1, "HSE06-D3(BJ)": -0.1, "ωB97M-V": -0.05, "spread": "0.07 eV"}, "vibrations": "calculated", "desorption": {"log10_prefactor_per_second_at_250_C": 11.3, "log10_rate_constant_per_second": {"r²SCAN+rVV10": [11.5, 11.5, 11.5], "rev-vdW-DF2": [10.9, 11.0, 11.0], "optB88-vdW": [11.2, 11.2, 11.2], "HSE06-D3(BJ)": [11.1, 11.2, 11.2], "ωB97M-V": [11.7, 11.7, 11.6], "spread": [0.8, 0.7, 0.6]}}}, "fastest_reaction_by_r²SCAN+rVV10_at_250_C": {"equation": "Mo(CO)₅* + H₂ → Mo(CO)₅(H₂), which leaves the face", "sort": "displacement of the whole fragment from the face", "lengths_at_its_top_Å": {"Mo–O, parting": 3.05, "Mo–H, forming": 2.65}, "barrier_eV": {"r²SCAN+rVV10": 0.42, "rev-vdW-DF2": 0.44, "optB88-vdW": 0.45, "HSE06-D3(BJ)": 0.39, "ωB97M-V": 0.41, "spread": "0.06 eV (14%)"}, "top_eV": {"r²SCAN+rVV10": 0.35, "rev-vdW-DF2": 0.31, "optB88-vdW": 0.36, "HSE06-D3(BJ)": 0.29, "ωB97M-V": 0.36, "spread": "0.07 eV (20%)"}, "reaction_energy_with_the_by_product_in_the_gas_eV": {"r²SCAN+rVV10": 0.83, "rev-vdW-DF2": 0.69, "optB88-vdW": 1.06, "HSE06-D3(BJ)": 0.88, "ωB97M-V": 0.79, "spread": "0.37 eV (45%)"}, "desorption_barrier_of_the_by_product_eV": {"r²SCAN+rVV10": 0.82, "rev-vdW-DF2": 0.72, "optB88-vdW": 0.97, "HSE06-D3(BJ)": 0.97, "ωB97M-V": 0.81, "spread": "0.25 eV (30%)"}, "vibrations": "calculated", "log10_prefactor_per_second_at_250_C": 10.7}, "log10_rate_of_the_fastest_reaction_per_site_per_second": {"r²SCAN+rVV10": [0.0, 1.2, 1.9], "rev-vdW-DF2": [0.7, 1.6, 2.2], "optB88-vdW": [-2.5, -0.1, 1.4], "HSE06-D3(BJ)": [-0.3, 1.5, 2.3], "ωB97M-V": [0.1, 1.2, 1.9], "spread": [3.2, 1.7, 0.9]}, "other_reactions": [{"equation": "Mo(CO)₅* + H₂ → Mo(CO)₄(H₂)* + CO", "doubts": ["Some of these results are doubtful; see the notes after them."], "r²SCAN+rVV10": {"top_eV": 1.08, "reaction_energy_with_the_by_product_in_the_gas_eV": 0.98}, "notes_on_the_results": {"doubts": ["Its saddle is DFT's version of a proposed path's top, and wasn't joined to the reactants and the product, so a higher one may lie on the way."]}}], "notes_on_the_results": {"doubts": ["D3's coefficients for Mo switch near these structures, by a step of about 0.08 eV for each such atom, so HSE06-D3(BJ)'s values are less sure."]}}}, "comparison": {"about": "These are calculated steps on ideal slabs, and no forecast of whether or where a film grows, even where the methods agree. A rule that we built on such steps called 22 of 50 published cases of selective deposition rightly (44%), where always saying “no selectivity” gets 25. What follows comes from the same states as the rates above. The precursor's uptake is how often an empty site gains it for at least a second. Where the bound molecule stays that long, every collision is assumed to count, less any that a calculated saddle before that state turns back. Otherwise it's the collisions times the chance of its likeliest reaction that leaves its central atom there. It has a range where a product can fall back or carry that atom off, or where the whole molecule, if it ignored its neighbours, would fill most sites but leaves within a second, as the further step that uses that state up takes a second or no time. Where r²SCAN+rVV10 has a by-product leave within that second, its calculated exit is the further step, and gives no range.", "log10_of_the_precursor's_uptake_on_Mo(110)_over_that_on_SiO₂": {"r²SCAN+rVV10": [9.9, 8.8, 8.1], "rev-vdW-DF2": [11.6, 10.3, 9.3], "optB88-vdW": [7.1, 6.6, 6.2], "spread": [4.5, 3.7, 3.1]}, "at_250_C": "By r²SCAN+rVV10, on Mo(110) the precursor binds by 5.4 eV and stays, and is assumed to be taken up at every collision, which is an upper limit, as any barrier on its way in is left out. On Mo(110) its bound state already has a bond far longer than in the gas, and so is partly reacted. On SiO₂ the precursor is taken up by reacting (Mo(CO)₆ → Mo(CO)₅* + CO), at about 10^-5 s⁻¹. Its calculated uptake is at least tenfold faster on Mo(110) by all 3 methods."}, "run_times": {"about": "Measured hours of all the calculations that this pair draws on, most of which other records share. A card is a GPU.", "programs": ["dft", "dft", "PET-MAD-S 1.6.0", "simple-dftd3 1.7"], "r²SCAN+rVV10": {"core_hours": 308.89}, "rev-vdW-DF2": {"core_hours": 17.96}, "optB88-vdW": {"core_hours": 18.74}, "HSE06-D3(BJ)": {"core_hours": 7.72, "card_hours": 0.04}, "ωB97M-V": {"core_hours": 40.62, "card_hours": 0.08}, "searches, and other runs": {"core_hours": 104.51, "card_hours": 0.1}}}